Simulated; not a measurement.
{"material": "amorphous Ta₅₄Zn₃₀Si₁₆ oxide", "family": "optical oxide films and glasses", "design": {"base": "Ta", "second": "Zn", "second_percent": 30, "third": "Si", "third_percent": 16, "fourth": null, "fourth_percent": 0}, "nominal_atomic_percent": {"O": 66.33, "Si": 5.39, "Ta": 18.18, "Zn": 10.1}, "method": "One cell of this glass, which learned potentials quenched from the melt and DFT then relaxed. One cell's values scatter about the glass's. Springs kept the hot anions from pairing. So fast a quench leaves more disorder than a real glass has, and the composition may really crystallise or unmix. VASP then calculated the cells in r²SCAN+rVV10 at one k-point, without spin. A cell counts as relaxed if no force is over 0.15 eV/Å. A learned potential proposes how the ions follow a strain or a field, and directions in which it slides are pinned. That can leave one cell's modulus a fifth too high. The moduli are Voigt's averages, an upper bound. Neighbours are counted within 1.32 times the cation's usual distance to its three nearest anions, and their means are over the cations. The mean bond length averages each kind of bond's median. The formation energy is from the elements' crystals and molecules, whose runs had their own cutoff and k-meshes, with no correction. The electrons' responses are plain r²SCAN's. The spectrum is of independent electrons on a finer mesh, with the empty bands raised by HSE06's shift. Tauc's line is fitted where α is 30,000 to 200,000 per cm, and no gap is given where it ends well below the cells' lowest transitions. The index is at 633 nm, from ε∞ in a finite field, with that spectrum's dispersion.", "check_against_measurements": {"summary": "Against measurements on dense films and bulk glasses of oxides and oxynitrides, this method's mean error, and its root-mean-square error in a change, were: density 1% low and 5% (45 cases); Young's modulus 18% low and 21% (29 cases); index 1% high and 3% (34 cases); dielectric constant κ 3% low and 37% (76 cases); Tauc gap 13% low and 23% (31 cases, and 1 with no value). Over amorphous materials of all sorts, they were 1% high and 2% for 50 bond lengths, and 1% high and 13% for 53 coordination numbers. No formation energy or thermal conductivity was compared.", "properties": {"density": {"bar": "met", "least_change_taken_as_resolved": "12%"}, "Young's modulus": {"bar": "missed, with an error in a change of 21% (23% among films), against a bar of 11% and 64% for predicting no change", "least_change_taken_as_resolved": "26%"}, "refractive index": {"bar": "missed, with an error in a change of 4.1% among films, against a bar of 3.5% and 19% for predicting no change", "least_change_taken_as_resolved": "7%"}, "dielectric constant κ": {"bar": "missed, with an error in a change of 37% (45% among films), against a bar of 15% and 90% for predicting no change", "least_change_taken_as_resolved": "57%"}, "Tauc gap": {"bar": "missed, with an error in a change of 23%, against a bar of 9% and 39% for predicting no change", "least_change_taken_as_resolved": "26%"}, "mean bond length": {"bar": "missed, with an error in a change of 2.7% among films, against a bar of 2% and 22% for predicting no change", "least_change_taken_as_resolved": "4%"}, "mean coordination number": {"bar": "missed, with an error in a change of 13% (15% among films), against a bar of 10% and 69% for predicting no change", "least_change_taken_as_resolved": "17%"}}}, "atoms_in_the_cell": {"O": 65, "Si": 5, "Ta": 18, "Zn": 10}, "density_g_per_cm3": 6.405, "youngs_modulus_gpa": 70.892, "mean_coordination": 5.061, "mean_bond_length_angstrom": 1.933, "formation_energy_ev_per_atom": -2.69, "static_dielectric_constant": 15.098, "refractive_index": 1.967, "tauc_gap_ev": 4.69, "bulk_modulus_gpa": 58.819, "shear_modulus_gpa": 27.285, "electronic_dielectric_constant": 3.735, "hse06_gap_between_levels_at_gamma_ev": 4.793, "failures": [], "structure_from_the_learned_potential": {"cubic_cell_side_angstrom": 11.037, "positions_angstrom": {"O": [[9.529, 6.335, 4.416], [11.027, 5.314, 7.921], [4.063, 10.398, 7.251], [2.945, 10.194, 4.292], [1.544, 7.456, 3.565], [5.841, 6.521, 5.92], [8.003, 4.333, 4.387], [1.359, 3.577, 1.443], [9.555, 1.741, 0.767], [8.609, 5.141, 6.784], [9.694, 2.736, 3.028], [1.789, 7.598, 8.518], [9.262, 9.458, 0.033], [7.688, 1.491, 9.634], [5.164, 4.051, 0.307], [8.97, 10.279, 8.147], [1.591, 9.802, 6.865], [2.281, 3.195, 9.946], [2.971, 5.646, 1.929], [8.413, 7.877, 6.029], [8.462, 4.592, 0.079], [5.522, 8.958, 4.953], [3.39, 4.205, 4.382], [6.609, 9.402, 7.446], [0.017, 0.596, 5.355], [5.853, 3.293, 5.895], [2.232, 0.499, 8.594], [10.887, 3.354, 10.367], [10.13, 8.146, 8.566], [8.349, 0.467, 4.232], [7.164, 2.458, 0.948], [10.444, 0.786, 9.463], [1.46, 5.569, 10.448], [2.877, 7.636, 5.933], [7.461, 7.233, 8.834], [6.408, 9.414, 10.722], [8.082, 7.076, 1.023], [8.763, 2.42, 6.218], [5.074, 1.401, 10.881], [4.849, 7.273, 10.964], [4.207, 7.016, 3.748], [6.983, 2.287, 3.362], [10.519, 0.294, 2.579], [9.076, 3.279, 8.611], [3.018, 2.007, 6.204], [4.094, 10.727, 1.758], [3.583, 4.835, 7.275], [0.438, 2.52, 7.63], [3.17, 8.238, 1.724], [6.912, 6.895, 3.78], [4.579, 2.315, 2.245], [10.156, 6.587, 10.633], [3.676, 9.831, 10.258], [9.107, 8.962, 2.875], [4.197, 8.106, 8.356], [7.622, 10.907, 1.555], [1.482, 0.99, 0.147], [10.798, 4.082, 5.229], [10.006, 5.504, 2.034], [1.052, 9.537, 9.788], [10.981, 9.002, 4.768], [5.227, 0.732, 4.694], [6.059, 8.785, 2.092], [6.819, 0.77, 6.607], [2.231, 1.589, 3.165]], "Si": [[2.914, 7.018, 2.766], [9.165, 5.926, 0.672], [1.254, 4.03, 10.927], [5.476, 2.618, 0.87], [5.556, 7.388, 4.505]], "Ta": [[3.81, 0.686, 3.303], [9.754, 4.463, 3.715], [10.09, 3.786, 7.077], [10.069, 10.652, 4.204], [7.871, 8.922, 1.448], [7.834, 6.126, 5.383], [7.148, 2.127, 5.225], [10.296, 9.918, 9.62], [8.343, 1.445, 2.291], [8.833, 2.845, 10.467], [5.523, 10.372, 6.204], [4.646, 8.952, 0.784], [3.925, 3.576, 5.987], [1.131, 1.737, 9.41], [8.274, 8.457, 7.767], [1.889, 8.919, 5.186], [0.385, 6.589, 9.179], [2.739, 9.376, 8.547]], "Zn": [[0.682, 1.68, 1.805], [5.811, 7.976, 9.365], [2.919, 3.725, 2.619], [4.028, 6.637, 7.124], [8.34, 1.105, 7.869], [10.518, 7.608, 3.408], [6.618, 0.251, 10.553], [4.267, 5.603, 0.506], [3.334, 0.621, 0.009], [1.498, 0.943, 6.53]]}}, "structure_relaxed_by_dft": {"cubic_cell_side_angstrom": 10.97, "positions_angstrom": {"O": [[9.47, 6.281, 4.403], [0.044, 5.287, 7.887], [4.05, 10.363, 7.204], [2.917, 10.133, 4.272], [1.505, 7.367, 3.54], [5.781, 6.46, 5.86], [7.998, 4.279, 4.381], [1.261, 3.581, 1.512], [9.524, 1.718, 0.764], [8.599, 5.134, 6.769], [9.642, 2.711, 3.027], [1.843, 7.556, 8.444], [9.188, 9.399, 0.031], [7.651, 1.449, 9.555], [5.147, 4.044, 0.263], [8.992, 10.215, 8.047], [1.576, 9.736, 6.832], [2.301, 3.187, 9.988], [2.942, 5.569, 1.922], [8.347, 7.847, 5.958], [8.407, 4.56, 0.071], [5.546, 8.92, 4.914], [3.36, 4.258, 4.402], [6.6, 9.369, 7.433], [10.932, 0.543, 5.344], [5.823, 3.316, 5.865], [2.24, 0.512, 8.554], [10.826, 3.363, 10.298], [10.114, 8.096, 8.488], [8.238, 0.467, 4.22], [7.134, 2.443, 0.919], [10.382, 0.816, 9.407], [1.502, 5.57, 10.444], [2.853, 7.561, 5.888], [7.455, 7.142, 8.768], [6.375, 9.317, 10.678], [7.979, 7.027, 0.975], [8.771, 2.419, 6.162], [5.036, 1.382, 10.812], [4.769, 7.212, 10.88], [4.173, 7.021, 3.687], [6.935, 2.32, 3.313], [10.395, 0.265, 2.58], [9.037, 3.258, 8.546], [3.026, 1.949, 6.087], [4.035, 10.652, 1.776], [3.536, 4.765, 7.321], [0.486, 2.519, 7.58], [3.061, 8.175, 1.659], [6.885, 6.832, 3.728], [4.535, 2.313, 2.224], [10.102, 6.569, 10.555], [3.682, 9.801, 10.187], [9.022, 8.898, 2.871], [4.222, 8.074, 8.282], [7.526, 10.838, 1.551], [1.447, 0.972, 0.178], [10.812, 4.082, 5.193], [9.955, 5.545, 2.01], [1.071, 9.455, 9.744], [10.884, 8.896, 4.76], [5.232, 0.755, 4.655], [5.968, 8.71, 2.103], [6.806, 0.804, 6.578], [2.184, 1.622, 3.18]], "Si": [[2.87, 6.957, 2.727], [9.096, 5.906, 0.641], [1.233, 4.035, 10.922], [5.444, 2.616, 0.849], [5.531, 7.355, 4.445]], "Ta": [[3.77, 0.701, 3.317], [9.761, 4.447, 3.678], [10.059, 3.781, 7.019], [9.937, 10.526, 4.197], [7.776, 8.86, 1.433], [7.77, 6.065, 5.354], [7.126, 2.158, 5.176], [10.251, 9.866, 9.564], [8.286, 1.427, 2.279], [8.773, 2.808, 10.39], [5.531, 10.336, 6.17], [4.574, 8.889, 0.778], [3.896, 3.562, 5.982], [1.142, 1.758, 9.374], [8.251, 8.39, 7.71], [1.852, 8.842, 5.152], [0.431, 6.571, 9.135], [2.759, 9.343, 8.478]], "Zn": [[0.621, 1.664, 1.832], [5.809, 7.859, 9.323], [2.865, 3.675, 2.663], [3.981, 6.57, 7.102], [8.37, 1.105, 7.791], [10.449, 7.523, 3.32], [6.561, 0.223, 10.461], [4.121, 5.531, 0.4], [3.298, 0.633, 0.054], [1.467, 0.949, 6.47]]}}, "run_times": ["melt and quench on the learned potential PET-MAD-S 1.6 (with VASP's single points, to correct its pressure), 6 runs (98 to 101 atoms): 4,174 to 5,023 s each on 4 vCPUs (Intel Xeon).", "r²SCAN+rVV10 relaxation in VASP, 6 runs (98 to 101 atoms): 575 to 3,801 s each on 16 vCPUs (AMD EPYC, Intel Xeon).", "r²SCAN response to a field in VASP, 4 runs (98 to 101 atoms): 1,401 to 2,098 s each on 16 vCPUs (AMD EPYC, Intel Xeon).", "r²SCAN+rVV10 force constants in VASP, 4 runs (98 to 101 atoms): 1,192 to 1,677 s each on 16 vCPUs (AMD EPYC, Intel Xeon).", "r²SCAN+rVV10 elastic constants in VASP, 6 runs (98 to 101 atoms): 1,836 to 3,522 s each on 16 vCPUs (AMD EPYC, Intel Xeon).", "HSE06 levels in VASP, 4 runs (98 to 101 atoms): 198 to 374 s each on 16 vCPUs (AMD EPYC, Intel Xeon).", "r²SCAN optical spectrum in VASP, 4 runs (98 to 101 atoms): 599 to 915 s each on 16 vCPUs (AMD EPYC, Intel Xeon)."]}